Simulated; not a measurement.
{"formula": "PrCrTeO6", "space_group": "P-31c", "property": "altermagnetism and spin splitting", "method": {"name": "r²SCAN+U (U = 1 eV on Cr)", "program": "our DFT code", "known_error": "Its classing of a given order agreed with a second analysis for all 137 antiferromagnets in our tests, so it is as sure as the calculated order and structure."}, "notes": ["These values belong to the calculated collinear order, which may well not be the real one, and another order would have others.", "The class leaves out the moments of the 4f electrons that are held in the core, and so holds only while those have no order of their own.", "The values leave out spin–orbit coupling.", "The remaining notes are on the crystal's structure and ground state.", "Pr is calculated as trivalent, with its 4f electrons held in the core, so their moment and levels are left out. Its PAW file is pslibrary's, regenerated with an added f projector that was set by agreement with VASP.", "Pr's filled 4f level can really lie above the anions' bands, and narrow the gap greatly.", "In our tests on oxides, the gap in r²SCAN with a U missed measured ones by 0.5 eV on average, and was about as often too wide as too narrow.", "The ground state's values with spin–orbit coupling are our DFT code's without it, plus the changes that VASP finds in r²SCAN+U, since our DFT code can't add it with our PAW files that hold 4f electrons in the core.", "r²SCAN+U can choose the wrong magnetic order, or give one to a crystal that really has none."], "values": {"is_altermagnet_without_4f_moments": false, "largest_spin_moment_within_a_sphere_without_4f_moments_μB": 2.43}, "structure": {"cell": {"a": 5.167, "c": 10.298}, "sites": [["Pr", "2b", 0, 0, 0], ["Cr", "2c", "1/3", "2/3", 0.25], ["Te", "2d", "2/3", "1/3", 0.25], ["O", "12i", 0.0089, 0.3747, 0.6452]], "relaxed_in": "r²SCAN+U (U = 1 eV on Cr)", "starting_structure": "a calculated one from the Materials Project"}, "ground_state": {"method": "r²SCAN+U", "program": "our DFT code", "energy_above_hull_meV_per_atom": 0, "magnetic_order_without_4f_moments": "antiferromagnetic"}, "notes_on_the_results": {"notes": ["In the calculated order, spins are opposed in 2/3 of the Cr–Cr pairs at 5.17 Å and in 1/3 at 5.95 Å. The real crystal's pattern can be another.", "It isn't an altermagnet, since a translation takes one spin's atoms to the other's, which makes the two spins' bands the same at every k-point. None of the orders that were searched is one."]}}